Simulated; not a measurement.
{"formula": "Zn2P2S6", "space_group": "C2/m", "property": "Seebeck coefficient against doping and temperature", "of": {"carriers": "holes"}, "method": {"name": "Boltzmann equation at a constant relaxation time, on HSE06's bands with spin–orbit coupling, as our own script fitted them to its levels and r²SCAN's", "program": "The DFT code and BoltzTraP2 26.3.1"}, "notes": ["BoltzTraP2 interpolated the bands from 490 k-points that symmetry leaves distinct, and misses further points near the edges by about 1 meV.", "Each mass is that of one parabolic band with as many holes and the same conductivity or Seebeck coefficient.", "The values without an axis are for grains of all orientations side by side. In so low a symmetry the axes are the conductivity's principal ones, which are found anew at each doping and temperature.", "While one sign of carrier conducts, the coefficient depends on how the relaxation time changes with energy, and not on its length. The second set of values has scattering in proportion to the density of states, which in doped crystals missed measurements by more, nearly always falling short, and sometimes had the wrong sign.", "The highest power factor is sought among the dopings of 10¹⁷ to 10²¹ per cm³ that give the coefficient the carriers' own sign, and leave the Fermi level within 0.5 eV of the gap.", "Doping only moves the Fermi level in the static crystal's bands, which is crude at 10²¹ per cm³. Phonon drag and polarons are left out, and whether the crystal can be so doped or so heated isn't calculated.", "The remaining notes are on the crystal's structure and ground state.", "The gap in r²SCAN+rVV10 is typically 20 to 30% too narrow, by our tests."], "caution": "Some of these results are doubtful; see the notes after them.", "structure": {"cell": {"a": 5.946, "b": 10.297, "c": 6.758, "beta": 106.93}, "sites": [["Zn", "4g", 0, 0.1674, 0], ["P", "4i", 0.4434, 0, 0.8303], ["S", "4i", 0.2505, 0, 0.2462], ["S", "8j", 0.2474, 0.3345, 0.2474]], "relaxed_in": "r²SCAN+rVV10", "starting_structure": "a calculated one from the Materials Project"}, "values": {"net_doping_per_cm3": [1e+18, 1e+19, 1e+20, 1e+21], "seebeck_coefficient_microvolt_per_K": {"300 K": [560, 363, 180, 51], "600 K": [655, 458, 264, 94], "900 K": [707, 509, 312, 131]}, "seebeck_coefficient_with_scattering_by_density_of_states_microvolt_per_K": {"300 K": [493, 298, 122, 26], "600 K": [592, 394, 203, 49], "900 K": [646, 448, 253, 76]}, "seebeck_coefficient_by_axis_microvolt_per_K": {"best conducting": {"300 K": [564, 367, 184, 52], "600 K": [658, 460, 266, 91], "900 K": [705, 507, 310, 125]}, "second": {"300 K": [558, 361, 179, 51], "600 K": [654, 456, 263, 95], "900 K": [706, 508, 312, 131]}, "third": {"300 K": [538, 341, 155, 52], "600 K": [638, 440, 250, 124], "900 K": [735, 537, 346, 204]}}, "conductivity_over_relaxation_time_1e18_per_ohm_m_s": {"300 K": [0.039, 0.38, 3.7, 29], "600 K": [0.033, 0.33, 3.2, 26], "900 K": [0.027, 0.27, 2.7, 22]}, "conductivity_over_relaxation_time_by_axis_1e18_per_ohm_m_s": {"best conducting": {"300 K": [0.056, 0.56, 5.4, 44], "600 K": [0.049, 0.49, 4.8, 39], "900 K": [0.041, 0.41, 4.0, 33]}, "second": {"300 K": [0.055, 0.55, 5.2, 40], "600 K": [0.046, 0.46, 4.5, 36], "900 K": [0.038, 0.38, 3.7, 31]}, "third": {"300 K": [0.0052, 0.051, 0.46, 2.4], "600 K": [0.0037, 0.036, 0.34, 2.4], "900 K": [0.0031, 0.031, 0.3, 2.7]}}, "fermi_level_below_the_valence_band_top_eV": {"300 K": [-0.1, -0.04, 0.03, 0.18], "600 K": [-0.27, -0.15, -0.02, 0.16], "900 K": [-0.46, -0.28, -0.09, 0.13]}, "conductivity_mass_in_electron_masses": {"300 K": [0.73, 0.73, 0.76, 0.98], "600 K": [0.86, 0.86, 0.88, 1.1], "900 K": [1.0, 1.0, 1.0, 1.3]}, "seebeck_mass_in_electron_masses": {"300 K": [1.7, 1.7, 1.7, 1.7], "600 K": [1.8, 1.8, 1.8, 1.7], "900 K": [1.7, 1.7, 1.7, 1.7]}, "highest_power_factor_over_relaxation_time_1e10_W_per_m_K2_s": {"300 K": 13, "600 K": 29, "900 K": 41}, "doping_at_that_power_factor_per_cm3": {"300 K": 2e+20, "600 K": 4e+20, "900 K": 6e+20}, "seebeck_coefficient_at_that_power_factor_microvolt_per_K": {"300 K": 130, "600 K": 162, "900 K": 173}, "gap_of_these_bands_eV": 3.18}, "ground_state": {"method": "r²SCAN+rVV10", "program": "dft", "energy_above_hull_meV_per_atom": 0, "magnetic_order": "none"}, "notes_on_the_results": {"notes": ["The bands are r²SCAN's, corrected by a fit to HSE06's own levels at 53 k-points. Near the edges the fit misses a point that is left out of it by about 4 meV, on average.", "The bands have a gap of 3.18 eV, against a gap of 2.53 eV in r²SCAN with spin–orbit coupling.", "Within 0.3 eV of their top, the valence bands have maxima at a point near k = (0.33, 1, −0.38) (2 valleys). Here k is in the reciprocal axes of the conventional cell. Valleys with a barrier of under 15 meV between them count as one."], "on_the_method": {"known_error": "In our only tests with gaps over 1 eV in r²SCAN, on three oxides and TiCoSb, whose gaps reach 2.2 eV, it fell short of all 14 measured coefficients, typically by a third."}}, "run_times": {"this_property": ["r²SCAN single point, 2 runs (10 atoms): 4 s (48 k-points) and 12 s (192 k-points) on 4 vCPUs.", "r²SCAN single point with band energies, 3 runs (10 atoms, 48 k-points): from 10 s (bands at 54 k-points) to 14 s (bands at 119 k-points) on 4 vCPUs, summing to 37 s.", "r²SCAN+SOC single point with band energies, 8 runs (10 atoms, 48 k-points): from 5 s (bands at 4 k-points) to 22 s (bands at 117 k-points) on 16 vCPUs (AMD EPYC), summing to 2.0 min.", "Gaussian-process model of a hybrid's correction to the bands, 3 runs: 2 s each on 4 vCPUs (AMD EPYC), summing to 6 s.", "HSE06+SOC single point with band energies, 2 runs (10 atoms, 30 k-points, light settings): 90 s (bands at 23 k-points) and 3.0 min (bands at 18 k-points) on 16 vCPUs (AMD EPYC).", "BoltzTraP2, band interpolation and Boltzmann transport (10 atoms, 9 bands, 490 irreducible k-points): 6 s on 4 vCPUs (AMD EPYC).", "BoltzTraP2, band interpolation and search for valleys (10 atoms, 9 bands, 490 irreducible k-points): 3 s on 4 vCPUs (AMD EPYC).", "Together these used 1.8 vCPU-hours."]}}